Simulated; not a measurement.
{"formula": "BaPdF5", "space_group": "C2/c", "property": "altermagnetism and spin splitting", "method": {"name": "r²SCAN", "program": "dft", "known_error": "Its classing of a given order agreed with a second analysis for all 137 antiferromagnets in our tests, and r²SCAN overstated the largest splitting by 40% in the one metal that we set against photoemission (Yang et al., arXiv:2405.12575)."}, "notes": ["These values belong to the calculated collinear order, which may well not be the real one, and another order would have others.", "In the calculated order, spins are opposed in all of the Pd–Pd pairs at 4.45 Å and in none at 5.28 Å. The real crystal's pattern can be another.", "A mean splitting is over a k-mesh with points where symmetry allows no splitting, which in our tests made it typically 5% too low, and can hide most of a small one.", "The remaining notes are on the crystal's structure and ground state.", "r²SCAN can choose the wrong magnetic order, or give one to a crystal that really has none."], "caution": "Some of these results are doubtful; see the notes after them.", "values": {"is_altermagnet": true, "largest_spin_moment_within_a_sphere_μB": 0.45, "wave_type": "d", "mean_splitting_in_the_top_1_eV_of_filled_states_eV": 0.021, "mean_splitting_in_the_bottom_1_eV_of_empty_states_eV": 0.007, "largest_splitting_in_those_filled_states_eV": 0.108, "is_clearly_below_other_sorts_of_order": false, "best_other_order_less_best_altermagnet_meV_per_magnetic_atom": 0.0}, "structure": {"cell": {"a": 8.853, "b": 5.747, "c": 8.896, "beta": 114.31}, "sites": [["Ba", "4e", 0, 0.4901, 0.25], ["Pd", "4a", 0, 0, 0], ["F", "4e", 0, 0.9824, 0.25], ["F", "8f", 0.1242, 0.2919, 0.5508], ["F", "8f", 0.1924, 0.194, 0.1148]], "relaxed_in": "r²SCAN", "starting_structure": "a calculated one from the Alexandria database"}, "ground_state": {"method": "r²SCAN", "program": "dft", "energy_above_hull_meV_per_atom": 15, "magnetic_order": "antiferromagnetic"}, "notes_on_the_results": {"notes": ["It is an altermagnet, of d-wave type. No translation or inversion takes one spin's atoms to the other's, but a twofold rotation does. So the two spins' bands are split, with a sign that changes across two surfaces through Γ. Of the orders that were searched, the best that isn't an altermagnet lies within 0.5 meV per Pd of it, which is too close to rank. That compares the best order of each sort on the structure and k-points of the search's rougher runs, and so leaves out what each gains by relaxing. An order that alternates from cell to cell is no altermagnet. For each of the 5 distinct ways to double the cell, the one that is most like this order was also run, with no atom moved from this order's own relaxed structure. The lowest of those, which alternates across the (110) planes, lies within 0.5 meV per Pd of it, which is too close to rank. The energy that is given for the best other order counts the lowest of the doubled cells too.", "The splittings leave out spin–orbit coupling, and are between each band and the same band of the other spin at its k-point. The largest splitting found in the top 1 eV of the filled states is 0.11 eV, between −0.92 and −0.81 eV from the valence top, at a point near k = (0.29, 0.42, −0.46). Bands are paired in order of energy, which understates a splitting where they cross. Here k is in the reciprocal axes of the conventional cell.", "The remaining notes are on the crystal's structure and ground state.", "Another structure of this formula, one built by analogy with a form of HgPdF₅, in space group P-1, lies 13 meV per atom below the crystal.", "Without a U, the gap in r²SCAN of a compound with moments on an open d shell can be several times too narrow."]}, "run_times": {"this_property": ["r²SCAN single point, 6 runs (spin-polarised): from 17 s (14 atoms, 120 k-points) to 36 s (28 atoms, 60 k-points) on 16 vCPUs (AMD EPYC), summing to 2.6 min."]}}